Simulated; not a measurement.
{"series": "Core levels of the methylchlorosilanes, as free molecules", "what_changes": "the number of Cl", "about": "These values are gathered from the members' own records, and the series may have further members that aren't given here. A pair of members is compared in the methods that have both. The methods disagree on it if two put it in opposite orders, each by more than any stated margin, and it's otherwise too close to tell if one is within that margin. Signs are counted likewise. A percentage is null where the mean size is within the margin. Agreement between methods doesn't show that they're right.", "quantities": [{"quantity": "Si 2p3/2 binding energy from the vacuum level, in eV", "methods_and_checks": ["Plane-wave PAW DFT in VASP 6.6.1, as the difference of total energies with and without a core hole, corrected on a surface for the hole's periodic images. Each functional takes the same structure, which r²SCAN+rVV10 in our DFT code relaxed, mostly from a learned potential's proposal. Each element's binding energies are tied to one measured line, so the functionals' agreement on their size shows little, and it's their changes between members that test them. The runs have a frozen core, and on our test molecules r²SCAN's 2p shifts of Al, Si, P and S were on average 6 to 7% larger than all-electron PySCF's, by up to 0.6 eV, and some metals' were off by as large a share or more. A small shift whose initial- and final-state parts nearly cancel can be off by a larger one. A member with unlike atoms of an element gives the sort that its note names. Unless the quantity names an element, that atom can be of another element from one member to the next, as the one that binds comes first. Outside metals each face has its own zero, its vacuum level, so a change of binding energy between faces includes that of their potentials, and spectra wouldn't show it as it stands. Members can differ in their site and coverage, and their own records have the known errors."], "members": [{"member": "SiMe4", "note": "2p3/2 of Si bonded to 4 C", "r²SCAN": 105.7, "HSE06": 105.72, "RPBE": 105.65, "PBEsol": 105.74}, {"member": "SiMe3Cl", "note": "2p3/2 of Si bonded to 3 C and Cl", "r²SCAN": 106.91, "HSE06": 106.95, "RPBE": 106.81, "PBEsol": 106.9}, {"member": "SiMe2Cl2", "note": "2p3/2 of Si bonded to 2 C and 2 Cl", "r²SCAN": 108.06, "HSE06": 108.11, "RPBE": 107.9, "PBEsol": 107.98}, {"member": "SiMeCl3", "note": "2p3/2 of Si bonded to C and 3 Cl", "r²SCAN": 109.15, "HSE06": 109.22, "RPBE": 108.93, "PBEsol": 109.01}, {"member": "SiCl4", "note": "2p3/2 of Si bonded to 4 Cl", "r²SCAN": 110.2, "HSE06": 110.28, "RPBE": 109.91, "PBEsol": 109.99}], "agreement": {"margin": 0.1, "all methods": {"on_each_member's_sign": {"agree": 5, "disagree": 0}, "on_each_pair's_order": {"agree": 10, "disagree": 0}}, "HSE06 against r²SCAN": {"on_each_member's_sign": {"agree": 5, "disagree": 0}, "on_each_pair's_order": {"agree": 10, "disagree": 0}, "mean_difference": 0.052, "mean_absolute_difference_as_percent_of_the_mean_size": 0.0, "mean_absolute_difference_in_changes_between_members_as_percent_of_their_mean_size": 1.3}, "RPBE against r²SCAN": {"on_each_member's_sign": {"agree": 5, "disagree": 0}, "on_each_pair's_order": {"agree": 10, "disagree": 0}, "mean_difference": -0.164, "mean_absolute_difference_as_percent_of_the_mean_size": 0.2, "mean_absolute_difference_in_changes_between_members_as_percent_of_their_mean_size": 5.3}, "PBEsol against r²SCAN": {"on_each_member's_sign": {"agree": 5, "disagree": 0}, "on_each_pair's_order": {"agree": 10, "disagree": 0}, "mean_difference": -0.08, "mean_absolute_difference_as_percent_of_the_mean_size": 0.1, "mean_absolute_difference_in_changes_between_members_as_percent_of_their_mean_size": 5.6}}}, {"quantity": "C 1s binding energy from the vacuum level, in eV", "methods_and_checks": ["Plane-wave PAW DFT in VASP 6.6.1, as the difference of total energies with and without a core hole, corrected on a surface for the hole's periodic images. Each functional takes the same structure, which r²SCAN+rVV10 in our DFT code relaxed, mostly from a learned potential's proposal. Each element's binding energies are tied to one measured line, so the functionals' agreement on their size shows little, and it's their changes between members that test them. The runs have a frozen core, and on our test molecules r²SCAN's 2p shifts of Al, Si, P and S were on average 6 to 7% larger than all-electron PySCF's, by up to 0.6 eV, and some metals' were off by as large a share or more. A small shift whose initial- and final-state parts nearly cancel can be off by a larger one. A member with unlike atoms of an element gives the sort that its note names. Unless the quantity names an element, that atom can be of another element from one member to the next, as the one that binds comes first. Outside metals each face has its own zero, its vacuum level, so a change of binding energy between faces includes that of their potentials, and spectra wouldn't show it as it stands. Members can differ in their site and coverage, and their own records have the known errors."], "members": [{"member": "SiMe4", "note": "1s of C bonded to 3 H and Si", "r²SCAN": 289.74, "HSE06": 289.75, "RPBE": 289.72, "PBEsol": 289.8}, {"member": "SiMe3Cl", "note": "1s of C bonded to 3 H and Si", "r²SCAN": 290.15, "HSE06": 290.17, "RPBE": 290.11, "PBEsol": 290.2}, {"member": "SiMe2Cl2", "note": "1s of C bonded to 3 H and Si", "r²SCAN": 290.52, "HSE06": 290.55, "RPBE": 290.48, "PBEsol": 290.57}, {"member": "SiMeCl3", "note": "1s of C bonded to 3 H and Si", "r²SCAN": 290.89, "HSE06": 290.93, "RPBE": 290.83, "PBEsol": 290.93}], "agreement": {"margin": 0.1, "all methods": {"on_each_member's_sign": {"agree": 4, "disagree": 0}, "on_each_pair's_order": {"agree": 6, "disagree": 0}}, "HSE06 against r²SCAN": {"on_each_member's_sign": {"agree": 4, "disagree": 0}, "on_each_pair's_order": {"agree": 6, "disagree": 0}, "mean_difference": 0.025, "mean_absolute_difference_as_percent_of_the_mean_size": 0.0, "mean_absolute_difference_in_changes_between_members_as_percent_of_their_mean_size": 2.6}, "RPBE against r²SCAN": {"on_each_member's_sign": {"agree": 4, "disagree": 0}, "on_each_pair's_order": {"agree": 6, "disagree": 0}, "mean_difference": -0.04, "mean_absolute_difference_as_percent_of_the_mean_size": 0.0, "mean_absolute_difference_in_changes_between_members_as_percent_of_their_mean_size": 3.1}, "PBEsol against r²SCAN": {"on_each_member's_sign": {"agree": 4, "disagree": 0}, "on_each_pair's_order": {"agree": 6, "disagree": 0}, "mean_difference": 0.05, "mean_absolute_difference_as_percent_of_the_mean_size": 0.0, "mean_absolute_difference_in_changes_between_members_as_percent_of_their_mean_size": 1.6}}}, {"quantity": "Cl 2p3/2 binding energy from the vacuum level, in eV", "methods_and_checks": ["Plane-wave PAW DFT in VASP 6.6.1, as the difference of total energies with and without a core hole, corrected on a surface for the hole's periodic images. Each functional takes the same structure, which r²SCAN+rVV10 in our DFT code relaxed, mostly from a learned potential's proposal. Each element's binding energies are tied to one measured line, so the functionals' agreement on their size shows little, and it's their changes between members that test them. The runs have a frozen core, and on our test molecules r²SCAN's 2p shifts of Al, Si, P and S were on average 6 to 7% larger than all-electron PySCF's, by up to 0.6 eV, and some metals' were off by as large a share or more. A small shift whose initial- and final-state parts nearly cancel can be off by a larger one. A member with unlike atoms of an element gives the sort that its note names. Unless the quantity names an element, that atom can be of another element from one member to the next, as the one that binds comes first. Outside metals each face has its own zero, its vacuum level, so a change of binding energy between faces includes that of their potentials, and spectra wouldn't show it as it stands. Members can differ in their site and coverage, and their own records have the known errors."], "members": [{"member": "SiMe3Cl", "note": "2p3/2 of Cl bonded to Si", "r²SCAN": 205.32, "HSE06": 205.3, "RPBE": 205.26, "PBEsol": 205.32}, {"member": "SiMe2Cl2", "note": "2p3/2 of Cl bonded to Si", "r²SCAN": 205.82, "HSE06": 205.81, "RPBE": 205.74, "PBEsol": 205.81}, {"member": "SiMeCl3", "note": "2p3/2 of Cl bonded to Si", "r²SCAN": 206.28, "HSE06": 206.27, "RPBE": 206.18, "PBEsol": 206.26}, {"member": "SiCl4", "note": "2p3/2 of Cl bonded to Si", "r²SCAN": 206.72, "HSE06": 206.72, "RPBE": 206.6, "PBEsol": 206.69}], "agreement": {"margin": 0.1, "all methods": {"on_each_member's_sign": {"agree": 4, "disagree": 0}, "on_each_pair's_order": {"agree": 6, "disagree": 0}}, "HSE06 against r²SCAN": {"on_each_member's_sign": {"agree": 4, "disagree": 0}, "on_each_pair's_order": {"agree": 6, "disagree": 0}, "mean_difference": -0.01, "mean_absolute_difference_as_percent_of_the_mean_size": 0.0, "mean_absolute_difference_in_changes_between_members_as_percent_of_their_mean_size": 1.3}, "RPBE against r²SCAN": {"on_each_member's_sign": {"agree": 4, "disagree": 0}, "on_each_pair's_order": {"agree": 6, "disagree": 0}, "mean_difference": -0.09, "mean_absolute_difference_as_percent_of_the_mean_size": 0.0, "mean_absolute_difference_in_changes_between_members_as_percent_of_their_mean_size": 4.3}, "PBEsol against r²SCAN": {"on_each_member's_sign": {"agree": 4, "disagree": 0}, "on_each_pair's_order": {"agree": 6, "disagree": 0}, "mean_difference": -0.015, "mean_absolute_difference_as_percent_of_the_mean_size": 0.0, "mean_absolute_difference_in_changes_between_members_as_percent_of_their_mean_size": 2.1}}}]}